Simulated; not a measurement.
{"formula": "Tl2MnBr3Cl", "space_group": "Immm", "property": "band gap", "method": {"name": "HSE06, without phonons or spin–orbit coupling, but for the values that name the coupling", "program": "dft", "known_error": "In our tests on 44 magnetic insulators of 3d metals, HSE06 missed the measured gap, mostly an edge of absorption, by 0.7 eV on average, and was usually too wide."}, "notes": ["Whether the gap is direct is judged in the zone of the magnetic cell, which is twice as large as the crystal's primitive cell and folds its bands.", "Excitations within a partly filled d shell can absorb light far below this gap.", "That is with the moments along c, and is only an estimate, since a magnet's band edges may be other states in the two methods.", "The remaining notes are on the crystal's structure and ground state.", "r²SCAN+U+rVV10 can choose the wrong magnetic order, or give one to a crystal that really has none."], "structure": {"cell": {"a": 4.932, "b": 5.235, "c": 16.539}, "sites": [["Tl", "4i", 0, 0, 0.3582], ["Mn", "2a", 0, 0, 0], ["Br", "2d", 0.5, 0, 0.5], ["Br", "4i", 0, 0, 0.1633], ["Cl", "2b", 0, 0.5, 0.5]], "relaxed_in": "r²SCAN+U+rVV10 (U = 1.7 eV on Mn)", "starting_structure": "a calculated one from the Alexandria database"}, "values": {"band_gap_eV": 4.1, "gap_type": "direct", "least_direct_gap_eV": 4.1, "band_gap_with_spin_orbit_eV": 3.79, "sizes_of_the_largest_moments_within_atomic_spheres_μB": {"Mn": 4.41}}, "ground_state": {"method": "r²SCAN+U+rVV10", "program": "dft", "energy_above_hull_meV_per_atom": 30, "band_gap_eV": 3.55, "band_gap_with_spin_orbit_eV": 3.24, "magnetic_order": "antiferromagnetic"}, "notes_on_the_results": {"notes": ["The gap with spin–orbit coupling is HSE06's, less the 0.31 eV that the coupling takes from the gap in r²SCAN+U+rVV10 on this structure."]}, "run_times": {"this_property": ["HSE06 single point with band energies (14 atoms, 20 k-points, bands at 8 k-points, spin-polarised): 51 s on 16 vCPUs (Intel Xeon)."]}}